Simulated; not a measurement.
{"formula": "Li2NiZrO4", "space_group": "I-4m2", "property": "relaxed structure and formation energy", "method": {"name": "r²SCAN+U (U = 2.4 eV on Ni)", "program": "dft", "known_error": "On oxides and halides with a U in our tests, it missed measured formation enthalpies by 0.03 eV per atom and volumes by 1% on average. Its competing phases and elements may have used any of our builds. Put on one zero, their energies agreed within 0.13 meV per atom in nine of ten, but about one magnetic run in fifty ended in another state."}, "notes": ["A learned potential took the relaxation's first steps, and DFT finished it. No distortion of lower symmetry was looked for, except any that an order of spins or orbitals brings, so the crystal may be unstable against one.", "The hull is built from a list of measured and predicted phases of these elements, in the same method. Most of those were relaxed by a learned potential and then loosely by DFT, which in a few left the potential's cell as it was.", "The energies of the metals with a U, and of O₂, F₂ and Cl₂, each have a shift that is fitted to measured formation enthalpies.", "A label such as Li1 counts that element's sites, in the structure's order.", "The formation energy is relative to bcc Li, Ni's fitted energy, ω-Zr (not its usual form) and O₂'s fitted energy.", "Our list of phases has no other structure of this formula, so none was compared.", "Its gap is called direct or indirect in the zone of the magnetic cell, which is twice as large as the crystal's primitive cell and folds its bands.", "In our tests on oxides of divalent Mn or Ni, the gap in r²SCAN with a U was mostly too narrow, by up to 1.8 eV.", "r²SCAN+U can choose the wrong magnetic order, or give one to a crystal that really has none."], "structure": {"cell": {"a": 4.221, "c": 8.638}, "sites": [["Li", "2a", 0, 0, 0], ["Li", "2c", 0, 0.5, 0.25], ["Ni", "2b", 0, 0, 0.5], ["Zr", "2d", 0, 0.5, 0.75], ["O", "4e", 0, 0, 0.2567], ["O", "4f", 0, 0.5, 0.5098]], "relaxed_in": "r²SCAN+U (U = 2.4 eV on Ni)", "before_relaxation": {"source": "a calculated one from the Alexandria database", "space_group": "I-4m2", "cell": {"a": 4.269, "c": 8.808}, "sites": [["Li", "2a", 0, 0, 0], ["Li", "2c", 0, 0.5, 0.25], ["Ni", "2b", 0, 0, 0.5], ["Zr", "2d", 0, 0.5, 0.75], ["O", "4e", 0, 0, 0.2583], ["O", "4f", 0, 0.5, 0.5119]]}}, "values": {"formation_energy_eV_per_atom": -2.566, "energy_above_hull_meV_per_atom": 16, "band_gap_eV": 3.33, "gap_is_direct": false, "least_direct_gap_eV": 3.64, "density_g_per_cm3": 4.91, "volume_Å3_per_atom": 9.62, "magnetic_order": "antiferromagnetic", "kind_of_order_is_decided_in_this_method": true, "net_moment_μB_per_formula_unit": 0.0, "dimensions_of_bonding": 3, "is_polar": false, "nearest_neighbours_Å": {"Zr–O": 2.07, "Ni–O": 2.1, "Li–O": 2.11}, "neighbours": {"Li1": "6 O (4 at 2.11 and 2 at 2.22 Å) [LiO₆ octahedron]", "Li2": "6 O (4 at 2.11 and 2 at 2.24 Å) [LiO₆ octahedron]", "Ni": "6 O (2 at 2.10 and 4 at 2.11 Å) [NiO₆ octahedron]", "Zr": "6 O (2 at 2.07 and 4 at 2.11 Å) [ZrO₆ octahedron]", "O1": "1 Ni at 2.10 Å, 3 Li (2 at 2.11 and 1 at 2.22 Å) and 2 Zr at 2.11 Å", "O2": "1 Zr at 2.07 Å, 3 Li (2 at 2.11 and 1 at 2.24 Å) and 2 Ni at 2.11 Å"}, "shortest_distances_of_other_pairs_Å": {"Li–Ni": 2.98, "Li–Zr": 2.98, "Li–Li": 3.02, "Ni–Zr": 3.02}, "lowest_mixture_of_other_formulas": [{"formula": "Li2ZrO3", "space_group": "C2/c", "share_of_atoms": 0.75, "formation_energy_eV_per_atom": -3.031, "structure_is_from": "the Materials Project"}, {"formula": "NiO", "space_group": "Fm-3m", "share_of_atoms": 0.25, "formation_energy_eV_per_atom": -1.234, "structure_is_from": "the Materials Project"}], "energy_above_that_mixture_meV_per_atom": 16}, "notes_on_the_results": {"notes": ["Through its 6 O, Li1 shares edges with 4 Li, 4 Ni and 4 Zr, and corners with 4 Li (Li–O–Li 175°) and 2 Ni. Through its 6 O, Li2 shares edges with 4 Li, 4 Ni and 4 Zr, and corners with 4 Li (Li–O–Li 177°) and 2 Zr. Through its 6 O, Ni shares edges with 8 Li and 4 Zr, and corners with 2 Li and 4 Ni (Ni–O–Ni 175°). Through its 6 O, Zr shares edges with 8 Li and 4 Ni, and corners with 2 Li and 4 Zr (Zr–O–Zr 177°).", "Occupations of the d shells' natural orbitals, out of 1 for each spin, with U = 2.4 eV on Ni: Ni, majority 1.00 × 2, 0.99 × 3 and minority 1.00, 0.99 × 2, 0.17, 0.16."]}, "run_times": {"relaxation_and_ground_state": ["The learned potential PET-OMat, first guess at the structure, which DFT may not use (8 atoms): 8 s on 4 vCPUs (Intel Xeon).", "r²SCAN+U single point, 8 runs: from 6 s (8 atoms, 75 k-points, spin-polarised, light settings) to 23 s (16 atoms, 64 k-points, spin-polarised, light settings) on 4 vCPUs (Intel Xeon), summing to 1.8 min.", "r²SCAN+U single point (16 atoms, 7×7×7 k-mesh, spin-polarised): 18 s on 16 vCPUs (Intel Xeon).", "r²SCAN+U relaxation (8 atoms, 128 k-points, spin-polarised, 5 steps): 17 s on 4 vCPUs (Intel Xeon).", "r²SCAN+U relaxation (16 atoms, 60 k-points, spin-polarised, 6 steps): 12 s on 16 vCPUs (AMD EPYC).", "r²SCAN+U single point with band energies, 2 runs (16 atoms, 7×7×7 k-mesh, spin-polarised): 10 s (bands at 12 k-points) and 32 s (bands at 78 k-points) on 16 vCPUs.", "Together these used 28 vCPU-minutes."]}}